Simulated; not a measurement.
{"formula": "Fe7Ni", "space_group": "Im-3m", "property": "pair of antisites", "of": {"defect": "Fe and Ni on each other's sites", "charge": 0}, "method": {"name": "r²SCAN supercell, relaxed in a fixed cell", "program": "dft", "known_error": "It wasn't checked against measurement; in our tests larger cells changed it by up to 0.52 eV, and may change it by more where the two atoms aren't neighbours or leave their sites."}, "notes": ["Two nearby atoms of unlike elements, from among Fe and Ni, were exchanged in a ferromagnetic supercell of 64 atoms that repeats every 9.9 Å, and all atoms were relaxed in the fixed cell.", "An element's sites are numbered in the order in which the structure lists them.", "The remaining notes are on the crystal's structure and ground state.", "r²SCAN puts the magnetic metals Cr, Fe and Co too low in energy beside many of their compounds, so one that has been made can seem unstable, most of all where that element is among its competing phases.", "r²SCAN can give a metal moments that are too large, or that the real one lacks, and can choose the wrong order."], "caution": "Some of these results are doubtful; see the notes after them.", "values": {"energy_to_exchange_two_nearby_atoms_eV": 0.02}, "structure": {"cell": {"a": 5.706}, "sites": [["Fe", "6b", 0, 0.5, 0.5], ["Fe", "8c", 0.25, 0.25, 0.25], ["Ni", "2a", 0, 0, 0]], "relaxed_in": "r²SCAN", "starting_structure": "a calculated one from the Open Quantum Materials Database"}, "ground_state": {"method": "r²SCAN", "program": "dft", "energy_above_hull_meV_per_atom": 2, "magnetic_order": "ferromagnetic"}, "notes_on_the_results": {"notes": ["Those differ slightly, which adds to the error of any difference between the runs, and can by itself fail a check.", "The cheapest pair is Fe1–Ni (2.85 Å), whose exchange takes 0.02 eV.", "The mean distance to the atoms that were nearest to each site goes from 2.47 to 2.47 Å with Ni on Fe1's site (8 Fe) and from 2.47 to 2.47 Å with Fe on Ni's site (8 Fe).", "The exchanged atoms' moments: Ni +1.1 μB, against +1.1 on its own site; Fe +2.7 μB, against +2.7 on its own site. Each is counted in a sphere whose size follows the atom's shortest bond, so part of a change can come from that.", "A learned potential (PET-OMat) gave DFT its first guesses, and found no other low minimum by pushing the atoms around this pair, leaving aside any in which it goes back. Also relaxed: Fe2–Ni (2.47 Å), 0.09 eV higher."]}, "run_times": {"this_property": ["The learned potential PET-OMat, relaxations of a supercell with an antisite pair (64 atoms, 2 defect positions): 21 s on 16 vCPUs (AMD EPYC).", "r²SCAN relaxation in a fixed cell (64 atoms, 3×3×3 k-mesh, spin-polarised, 4 steps): 7 s on one H100 GPU.", "r²SCAN relaxation in a fixed cell (64 atoms, 3×3×3 k-mesh, spin-polarised, 4 steps): 4.2 min on 4 vCPUs (Intel Xeon 6975P-C).", "r²SCAN relaxation in a fixed cell (64 atoms, 3×3×3 k-mesh, spin-polarised, 3 steps): 67 s on 16 vCPUs (AMD EPYC).", "r²SCAN single point, 5 runs (spin-polarised): from 5 s (8 atoms, 6×6×6 k-mesh) to 6.8 min (64 atoms, 3×3×3 k-mesh) on 4 vCPUs (Intel Xeon), summing to 14 min.", "r²SCAN single point (64 atoms, 6×6×6 k-mesh, spin-polarised): 7.4 min on 16 vCPUs (Intel Xeon).", "r²SCAN single point (64 atoms, 6×6×6 k-mesh, spin-polarised): 11 s on one H100 GPU.", "r²SCAN single point (64 atoms, 3×3×3 k-mesh, spin-polarised): 29 min on 32 vCPUs (Intel Xeon).", "Together these used 19 vCPU-hours and 18 s of an H100.", "Its runs, timed or not, include those on the perfect crystal."]}}